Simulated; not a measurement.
{"formula": "Sr2MgSb2", "space_group": "Cmc2_1", "property": "point defect", "of": {"defect": "Li on Mg's site"}, "method": {"name": "DD-RSH-CAM supercell at one k-point, with the atoms held where r²SCAN+rVV10 left them after a search in PBEsol, and corrected for its size", "program": "VASP 6.6.1, with our DFT code for the band gap and the permittivities, and pydefect 0.10.1 for the correction", "known_error": "Four deep acceptors' levels were 0.4 to 1.2 eV deeper than measured."}, "notes": ["Charges from +1 to −1 were calculated, in a supercell of 50 atoms whose images lie 12.2 Å apart. There, at one mean-value k-point, away from Γ, VASP relaxed eight defect structures with PBEsol, and then, with r²SCAN+rVV10, the best at each charge that the defect held. A relaxation stops, often at its first step in the second functional, once it is predicted to gain under 4 meV more in the first or 8 meV in the second, and that gain is counted. One that runs out of steps may have up to 50 meV left. The size correction (after Kumagai and Oba) uses a static permittivity of 13.9 to 14.4 by axis.", "Only the nearest neighbours are listed, so longer bonds may be left out.", "A shallow level's depth isn't the hybrid's own, since the model takes its mass and permittivity from the study in r²SCAN.", "The remaining notes are on the crystal's structure and ground state.", "Without spin–orbit coupling, a narrow gap in r²SCAN+rVV10 of a compound of Sb, Te, Hg or Tl can be too wide as well as too narrow.", "With spin–orbit coupling a gap in r²SCAN+rVV10 is usually too narrow, so it needn't be nearer the real one than the gap without."], "caution": "Some of these results are doubtful; see the notes after them.", "values": {"host_band_gap_eV": 1.48, "stable_charges": [0, -1], "transition_levels": [{"charges": "0/-1", "above_valence_band_eV": 0.05, "below_conduction_band_eV": 1.43, "kind": "shallow acceptor"}]}, "structure": {"cell": {"a": 4.766, "b": 17.834, "c": 7.938}, "sites": [["Sr", "4a", 0, 0.0293, 0], ["Sr", "4a", 0, 0.2027, 0.3264], ["Mg", "4a", 0, 0.4051, 0.1545], ["Sb", "4a", 0, 0.1713, 0.7423], ["Sb", "4a", 0, 0.4364, 0.7891]], "relaxed_in": "r²SCAN+rVV10", "starting_structure": "a calculated one, made by putting other elements into a structure from the Materials Project or the Crystallography Open Database and relaxing it with the learned potential PET-OMat"}, "ground_state": {"method": "r²SCAN+rVV10", "program": "our DFT code", "energy_above_hull_meV_per_atom": 0, "magnetic_order": "none"}, "notes_on_the_results": {"notes": ["VASP then ran DD-RSH-CAM on two of the defect's structures and on the perfect cell, with the atoms held. Those are the states that were stable in r²SCAN or might become so, and the hybrid hasn't tested any other charge. The valence-band top is the perfect cell's highest level, moved by r²SCAN's step from its k-point to the true top, and the gap of 1.5 eV is DD-RSH-CAM's by our DFT code. These values leave out spin–orbit coupling, which narrows the ground state's gap by 0.16 eV. DD-RSH-CAM's share of exact exchange falls from 100% at short range to 12% at long range, which is the inverse of the crystal's electronic permittivity, and is half way between at 0.4 Å.", "As the Fermi level rises through the gap, the defect's charge goes from 0 to −1. (0/−1) is shallow: no deeper state of its hole was found, and a hydrogen-like model with a calculated band mass of 0.68 free-electron masses binds it by roughly 0.046 eV. No positive state was found to be stable in the gap.", "Counting from the valence-band top, the study from r²SCAN+rVV10's energies, in HSE06's gap of 1.4 eV, has (0/−1) shallow, about 0.046 eV from the valence-band top by a hydrogen-like model.", "At a charge of −1, it has 4 Sb at 2.81 to 3.10 Å and 2 Sr at 3.39 Å, where Mg had 4 Sb at 2.83 to 3.02 Å and 2 Sr at 3.48 Å.", "In DD-RSH-CAM some of the charge is in a band at a charge of 0, so that state is left out.", "These further numbers aren't settled. A state at a charge of 0 isn't counted, since some of the charge is in a band. If it is counted, then by DD-RSH-CAM's own states, at 0 and −1, (0/−1) lies 0.24 eV above the valence-band top. The energy of so spread a hole depends on the cell. At its one k-point, the perfect crystal's highest filled level lies 0.13 eV below the valence-band top, and the hole gains up to 0.18 eV by exchange with itself."]}, "run_times": {"this_property": ["Our DFT code, r²SCAN DFPT permittivity and Born charges with their ground state (10 atoms, 80 k-points, 270-point k-mesh for the density and further k-points of its own for the field's response): 58 s on 16 vCPUs (AMD EPYC).", "Our DFT code, RPA@r²SCAN dielectric matrix at one q-point with its ground state (10 atoms, 3 k-points, 1,407 empty bands, 150 eV screening cutoff): 79 s on 16 vCPUs (Intel Xeon).", "Our DFT code, DD-RSH-CAM single point (10 atoms, 48 k-points): 3.2 min on 16 vCPUs (Intel Xeon).", "Our DFT code, DD-RSH-CAM's screened stand-in single point with band energies (10 atoms, 48 k-points, bands at 2 k-points): 94 s on 16 vCPUs (Intel Xeon).", "Our DFT code, r²SCAN single point, 2 runs (10 atoms): 13 s (36 k-points) and 25 s (144 k-points) on 4 vCPUs (AMD EPYC).", "Our DFT code, r²SCAN single point with band energies, 3 runs (10 atoms, 36 k-points): from 17 s (bands at 11 k-points) to 43 s (bands at 62 k-points) on 4 vCPUs (AMD EPYC), summing to 80 s.", "Our DFT code, HSE06 single point with band energies (10 atoms, 48 k-points, bands at 2 k-points): 97 s on 16 vCPUs (Intel Xeon).", "Our DFT code, r²SCAN single point with band energies (10 atoms, 72 k-points, bands at 4 k-points): 14 s on 4 vCPUs (Intel Xeon).", "Our DFT code, r²SCAN DFPT Γ-point phonons, permittivity and Born charges with their ground state (10 atoms, 80 k-points, 270-point k-mesh for the density and further k-points of its own for the field's response): 3.3 min on 16 vCPUs (Intel Xeon).", "pydefect, finite-size charge corrections, 8 runs: 2 to 4 s each on 4 vCPUs (Intel Xeon), summing to 26 s.", "Its runs, timed or not, include those on the perfect crystal, and the semilocal search for the defect's structures."]}}